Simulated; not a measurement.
{"formula": "VSi2", "space_group": "P6_422", "property": "barrier to an atom's migration", "of": {"atom": "Si", "mechanism": "interstitial", "path": "the easiest"}, "method": {"name": "r²SCAN in a supercell, on paths from nudged elastic bands in the learned potential PET-OMat", "program": "The DFT code, with UPET 0.3.1 and ASE 3.30 for the paths"}, "notes": ["The barrier is the least energy, above the lowest form of one isolated interstitial, at which the hops that were found join into an endless path. The energy to make the interstitial, its binding to other defects, and zero-point motion are left out.", "The supercell has 72 atoms and repeats every 9.1 Å, with the crystal's lattice held. The interstitial is neutral, since the crystal is a metal.", "The potential's own figures and the hops' lengths come from structures that the learned potential PET-OMat relaxed and DFT didn't. The potential was trained on PBE.", "The search follows a limited number of forms and hops, and can miss a lower path.", "Fixed settings of the search for hops, unless a run says otherwise: BFGS relaxes the defect's forms to 0.015 eV/Å or for 150 steps, whichever comes first. Each hop is first relaxed halfway along, in up to 5 of the roomiest ways past the atoms in between. Only hops that may bear on a barrier, and a few more, get a band, by one of those ways. Another way gets one only if its middle lies below that band's top, so a lower way can be missed. A band starts with 5 to 9 images between its ends, and has springs of 1 eV/Å² and the improved tangent. FIRE moves it to 0.3 eV/Å or for 25 steps, and then, with its top image climbing and looser limits for the others, to 0.04 eV/Å or for 80 steps. A band that passes a resting place is split there. A top image that hasn't settled is then moved on its own, by BFGS. A hop is given up if its ends relax to other places, if over 0.12 eV/Å is left on its top image, or if an atom jumps over 2.2 Å between images. In a larger cell BFGS relaxes each form and saddle to 0.01 eV/Å or for 110 steps, with a saddle kept from moving along its band. Any band still running 120 minutes into the search is stopped, and so is any relaxation at 180 minutes.", "Fixed settings of DFT's correction of a hop: it takes up to 10 quasi-Newton steps, which start from the potential's force constants and move no atom over 0.2 Å. They end once the next is predicted to change the energy by under 0.02 eV, or 0.06 after the last that is allowed, and that change is added. A saddle whose first forces reach 0.15 eV/Å (rms) is also tested by a step off it, if any step is left."], "caution": "Some of these results are doubtful; see the notes after them.", "values": {"barrier_eV": 0.82, "path_crosses_the_crystal": "in all three directions", "hops_calculated_in_DFT": [{"between": "form A and form B", "atoms_move_by_Å": [1.69, 1.65], "saddle_above_the_lowest_form_eV": 0.82}, {"between": "form B and form B", "atoms_move_by_Å": [1.7, 1.69], "saddle_above_the_lowest_form_eV": 0.93}], "energy_above_the_lowest_form_eV": {"form A": 0.0, "form B": 0.72}, "neighbours_of_the_atom_that_moves_farthest": {"at_the_limiting_saddle": "4 Si at 2.14 to 2.21 Å and 4 V at 2.38 to 2.67 Å", "nearest_other_atom_there": "V at 2.94 Å", "nearest_Si_when_it_is_on_its_lattice_site": "5 at 2.46 to 2.65 Å"}, "by_the_learned_potential_alone": {"barrier_without_size_correction_eV": 0.62, "energies_along_the_limiting_hop_without_size_correction_eV": [0.0, 0.1, 0.33, 0.52, 0.62, 0.57, 0.5], "limiting_hop_bows_by_Å": 0.1}}, "structure": {"cell": {"a": 4.53, "c": 6.325}, "sites": [["V", "3c", 0.5, 0, 0], ["Si", "6i", 0.1626, 0.3252, 0]], "relaxed_in": "r²SCAN", "starting_structure": "a measured one from the Crystallography Open Database"}, "ground_state": {"method": "r²SCAN", "program": "dft", "energy_above_hull_meV_per_atom": 0, "magnetic_order": "ferromagnetic", "kind_of_order_is_decided_in_this_method": false}, "notes_on_the_results": {"notes": ["As the potential relaxes it in this supercell, without DFT, the interstitial can rest in several forms. Form A is at (0.00, 0.00, 0.17), with 4 Si at 2.16 Å and 4 V at 2.49 Å. Form B, which is 0.50 eV higher, is at (0.50, 0.00, 0.50), with 4 Si at 2.15 Å and 4 V at 2.46 Å.", "For the other form, DFT's energy is that of a structure which the potential relaxed and DFT didn't, since DFT's forces on it were already small.", "The barrier isn't corrected for the strain between the defect and its periodic copies, which is often worth 0.1 eV. The potential's correction, from a cell of 216 atoms (15.6 Å), wasn't applied, since the potential misses r²SCAN's energy for a form or saddle here by over 0.2 eV.", "The supercell's net moment is 0.0 μB with the interstitial at rest, and 3.8 at the saddle. Each was started from one pattern of spins, and other states of the spins or orbitals, which weren't searched, could shift the barrier.", "On the potential's interstitial and saddle, r²SCAN found forces of 0.10 eV/Å (rms). Relaxing them in r²SCAN moved atoms by up to 0.09 Å. That took 1 step for the interstitial and 1 step for the saddle.", "Of 6 candidate hops, the potential has a finished band for 4. Those with no finished band include one from form A to form B, in which 2 atoms move, by 1.69 and 1.66 Å, whose roughly relaxed middle lies at 1.57 eV.", "To the potential this lattice is squeezed, with a mean pressure of 4.5 GPa, which can shift its own values. PET-OMat takes no spins as input, and learned mostly from parallel ones.", "In the supercell the potential has 0.62 eV for the saddle that limits its own easiest path, and on the same structures, with no atom moved, a second potential, MACE-MPA-0, has 0.67 eV.", "The remaining notes are on the crystal's structure and ground state.", "The magnetic order is undecided, since the lowest states are too close to rank with confidence. DFT often gives a metal weak moments that the real one lacks, so this one's may not be real."]}, "run_times": {"this_property": ["The learned potential PET-OMat, relaxations and nudged elastic bands for an interstitial's hops, then single points of the smaller cell in MACE-MPA-0 (73 atoms, at least 4 paths, minima and saddles relaxed again with 217 atoms): 5.3 min on 16 vCPUs (AMD EPYC).", "The learned potential PET-OMat, finite-difference Hessian to precondition DFT's steps, 4 runs (73 atoms): 44 to 65 s each on 4 vCPUs (AMD EPYC), summing to 3.8 min.", "r²SCAN single point, 8 runs (73 atoms, 100 k-points, spin-polarised): 4.2 to 9.6 min each on 16 vCPUs (AMD EPYC), summing to 55 min.", "Together these used 16 vCPU-hours."]}}